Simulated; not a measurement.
{"material": "amorphous Si₅₈N₄₂ at 2.467 g/cm³", "nominal_atomic_percent": {"N": 42.0, "Si": 58.0}, "how_its_cells_were_made": "Learned potentials (NEPs) cooled 6 melts of about 100 atoms (starting temperature 3300 to 3700 K) at 6 to 26 K/ps, at the stated density. Of several coolings of each, the amorphous one of lowest energy was annealed by the learned potential PET-MAD. The amorphous ones were 6 from NEP89. VASP, in r²SCAN+rVV10 without spin, then relaxed each glass's atoms at 0 K. Springs hindered gas molecules from forming while it was hot. The density is an input. So fast a quench leaves far more dangling bonds than a real film has, and the composition may really crystallise or unmix.", "cell": "Number 4 of 6. One cell's values scatter about the glass's.", "atoms_in_the_cell": {"N": 42, "Si": 58}, "structure": {"method": "A learned potential's quench, last relaxed in r²SCAN+rVV10 by our DFT code.", "cubic_cell_side_angstrom": 11.428, "positions_angstrom": {"N": [[6.99, 4.62, 0.2], [8.02, 10.9, 11.02], [2.04, 4.14, 1.41], [10.5, 2.29, 8.32], [8.86, 8.99, 1.8], [11.3, 5.03, 8.36], [6.47, 5.48, 2.93], [8.99, 0.57, 6.68], [8.57, 0.32, 2.05], [8.89, 6.62, 8.07], [3.35, 2.6, 10.73], [7.97, 1.49, 4.32], [8.9, 10.23, 4.36], [0.39, 5.27, 3.51], [7.4, 2.92, 1.98], [9.88, 7.03, 11.21], [6.9, 2.53, 6.62], [10.74, 9.79, 6.35], [9.27, 5.25, 1.85], [7.89, 9.36, 6.72], [6.5, 7.07, 7.65], [10.33, 6.04, 5.92], [9.48, 3.26, 6.04], [5.07, 2.33, 8.62], [9.52, 4.36, 10.44], [2.0, 0.84, 9.05], [10.48, 7.84, 3.79], [7.92, 1.5, 9.08], [3.53, 4.9, 3.68], [8.22, 8.58, 9.51], [5.14, 6.59, 5.16], [4.78, 3.6, 1.51], [9.99, 10.75, 8.92], [5.77, 3.23, 4.14], [7.45, 5.17, 5.72], [2.42, 3.5, 8.2], [6.12, 1.86, 11.06], [0.65, 3.24, 10.39], [4.66, 4.29, 6.46], [11.33, 8.01, 8.31], [7.45, 7.97, 4.3], [7.25, 4.33, 8.65]], "Si": [[9.28, 4.78, 5.31], [5.21, 7.65, 6.59], [2.82, 10.04, 6.12], [1.47, 8.16, 9.33], [10.89, 2.42, 2.11], [8.34, 1.95, 5.9], [7.69, 1.14, 10.74], [1.16, 4.37, 7.28], [0.33, 9.01, 3.33], [1.67, 0.32, 7.36], [7.64, 4.8, 1.83], [0.6, 10.31, 5.23], [11.41, 6.58, 4.64], [7.87, 4.89, 10.19], [5.47, 9.72, 1.39], [8.8, 1.87, 1.25], [10.27, 4.45, 3.11], [8.92, 8.65, 3.53], [10.74, 3.7, 9.37], [5.04, 0.16, 2.77], [2.02, 2.52, 9.62], [9.43, 0.91, 8.34], [7.79, 10.35, 1.27], [3.24, 2.95, 0.99], [3.84, 5.44, 5.32], [6.19, 3.17, 0.67], [11.29, 9.81, 7.99], [0.52, 3.86, 0.6], [1.02, 8.8, 1.23], [6.62, 1.94, 3.34], [6.59, 9.19, 5.49], [1.93, 2.09, 4.05], [9.15, 10.35, 6.08], [10.14, 8.64, 0.57], [8.69, 6.99, 9.98], [5.03, 4.36, 3.02], [6.77, 2.63, 8.33], [6.65, 6.45, 4.37], [3.0, 8.04, 7.39], [3.3, 1.34, 5.88], [1.9, 6.37, 6.12], [10.62, 6.49, 7.65], [7.44, 5.65, 7.52], [4.77, 10.95, 5.02], [2.0, 10.88, 0.75], [2.91, 1.01, 2.23], [2.02, 10.7, 9.88], [4.2, 10.69, 10.92], [10.2, 5.4, 0.33], [4.63, 1.54, 10.16], [11.06, 2.6, 6.59], [9.14, 9.9, 10.19], [7.84, 8.16, 7.9], [9.16, 0.39, 3.66], [6.13, 3.75, 5.72], [11.35, 1.1, 4.69], [3.91, 2.98, 7.42], [1.9, 4.34, 3.17]]}}, "density": {"method": "It's an input.", "g_per_cm3": 2.47}, "pressure": {"method": "The static pressure at that density, in r²SCAN+rVV10 by our DFT code.", "known_error": "It was within 1.5 GPa of VASP's in 19 films. It depends on the quench, and isn't a prediction of a deposited film's stress.", "gpa": -3.9}, "thermal_conductivity": {"method": "Calculated by the harmonic theory of Allen and Feldman, in r²SCAN+rVV10 without spin, by our plane-wave PAW DFT code. That relaxed the cell's atoms again at its volume, to 0.003 eV/Å, and found its force constants by perturbation theory, at 500 eV and the k-point (¼, ¼, ¼). They were interpolated to 4×4×4 wavevectors. The long-ranged forces of the Born charges are left out in this cell, and the levels there are smeared by 0.05 eV. A mode's diffusivity sums its couplings to the others by the heat flux, and we gave that sum's delta function a Gaussian's standard deviation of 1.5 meV, which is four spacings of the lower half of the modes. The modes have Bose–Einstein statistics, and the structure is frozen at every temperature. Anharmonicity, the long free paths of sound waves, any electrons' heat and a film's interfaces are left out.", "known_error": "It failed its check, and can read far too low. For 17 films of silicon nitride, silicon and carbon at room temperature, it gave a median 0.7 of the measured value, and 0.4 to 1.0 for eight in ten. It told them apart no better than one constant does. Hydrogenated silicon came out at a third of the measured value, and a bulk diamond-like carbon at under a tenth. Three carbon films read 0.8 to 1.5 at room temperature, and 0.4 to 0.9 at 100 K.", "cautions": ["Some of these results are doubtful; see the notes after them."], "at_300_k_w_per_m_k": 0.887, "along_x_y_and_z_at_300_k_w_per_m_k": [0.864, 0.8, 0.997], "by_temperature_w_per_m_k": {"100 K": 0.397, "150 K": 0.595, "200 K": 0.73, "250 K": 0.823, "300 K": 0.887, "400 K": 0.967, "500 K": 1.01, "600 K": 1.04}, "notes_on_the_results": {"cautions": ["In this cell, halving or doubling the Gaussian changes the value at 100 K by 13%.", "Its response to a field was very uneven, or off by over 10% by the program's estimate, so it was run again without the field."]}}, "notes_on_the_results": {"remarks": ["The cells that count have small voids, as 2% of their volume lies over 2.5 Å from any atom."]}, "run_times": ["r²SCAN+rVV10 relaxation, perturbation theory with a field and Allen–Feldman sums in our DFT code (100 atoms): 721 s on 16 vCPUs (AMD EPYC).", "r²SCAN+rVV10 relaxation, perturbation theory and Allen–Feldman sums in our DFT code (100 atoms): 611 s on 16 vCPUs (AMD EPYC)."]}